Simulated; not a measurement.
{"formula": "BaNi2V2O8", "space_group": "R-3", "property": "quasiparticle band gap", "method": {"name": "G₀W₀ from r²SCAN, without phonons or spin–orbit coupling, but for the values that name the coupling", "program": "VASP 6.6.1", "known_error": "In our tests on 16 magnetic insulators of 3d metals, G₀W₀ from r²SCAN missed the measured gap, mostly an optical one, by 0.35 eV on average and by 1.1 at worst, and was usually too narrow."}, "notes": ["The d orbitals of Ni are filled as in the ground state, but neither r²SCAN nor G₀W₀ has a U.", "Excitations within a partly filled d shell can absorb light far below this gap.", "VASP gives the quasiparticle levels, in the ground state's magnetic order, and our own scripts extrapolate them in k-points and basis and interpolate them between k-points.", "Coordinates of k are in the reciprocal axes of the conventional cell.", "The remaining notes are on the crystal's structure and ground state.", "r²SCAN+U can choose the wrong magnetic order, or give one to a crystal that really has none."], "caution": "Some of these results are doubtful; see the notes after them.", "structure": {"cell": {"a": 5.021, "c": 22.638}, "sites": [["Ba", "3a", 0, 0, 0], ["Ni", "6c", 0, 0, 0.1694], ["V", "6c", 0, 0, 0.425], ["O", "6c", 0, 0, 0.3516], ["O", "18f", 0.0028, 0.3449, 0.781]], "relaxed_in": "r²SCAN+U (U = 2.4 eV on Ni and 1 eV on V)", "starting_structure": "a measured one from the Crystallography Open Database"}, "values": {"band_gap_eV": 3.66, "gap_type": "direct, or nearly so", "valence_top_at": "near k = (0.67, −0.33, 0.17)", "conduction_bottom_at": "near k = (0.67, −0.33, 0.17)", "least_direct_gap_eV": 3.66, "numerical_error_eV": 0.1, "band_gap_with_spin_orbit_eV": 3.65, "band_gap_in_r²SCAN_eV": 2.4, "quasiparticle_weight_at_valence_top": 0.69, "quasiparticle_weight_at_conduction_bottom": 0.69}, "ground_state": {"method": "r²SCAN+U", "program": "our DFT code", "energy_above_hull_meV_per_atom": 0, "band_gap_eV": 3.15, "magnetic_order": "antiferromagnetic"}, "notes_on_the_results": {"notes": ["Other k-points, in another valley or along a flat band, lie so near an edge in energy that whether the gap is direct is too close to tell.", "By their charge within the atoms' spheres, at the nearest k-points that were calculated, the states at the top are 57% Ni d and 30% O p, and those at the bottom 41% V d and 40% Ni d. In these runs r²SCAN's own gap is 2.40 eV. The electrons' permittivity ε∞, in the RPA on r²SCAN's orbitals, is 4.3 on the finest mesh. The quasiparticles' weights Z are 0.69 at the top and 0.69 at the bottom.", "Convergence: meshes of 8 and 16 k-points, with the screening and the empty bands cut off at 100 eV, put the two edge states 4.20 eV apart. Extrapolating the mesh changes that by −0.03 eV, and extrapolating the basis by −0.51 eV. These steps are numerical, and only their sum is G₀W₀'s gap. The basis's effect was found on a coarse mesh, with cutoffs of up to 350 eV, and carried to these states by a fit on their orbitals. The gap's numerical error is about ±0.10 eV, mostly from the basis.", "With spin–orbit coupling and the spins along c, the gap is 3.65 eV. The shifts are those of like states in self-consistent r²SCAN+U, at the edges' k-points and others near them in energy. That run has a U of 4 eV, starts from the collinear filling of the d orbitals, and tries no other."]}, "run_times": {"this_property": ["VASP, G₀W₀@r²SCAN quasiparticle energies with ground states in r²SCAN+U and r²SCAN, 3 runs (13 atoms, 432 bands, 100 eV screening cutoff, spin-polarised): from 3.6 min (4 k-points) to 8.8 min (16 k-points) on 16 vCPUs, summing to 18 min.", "VASP, G₀W₀@r²SCAN quasiparticle energies with ground states in r²SCAN+U and r²SCAN, 2 runs (13 atoms, 4 k-points, spin-polarised): 19 min (1,632 bands, 260 eV screening cutoff) and 56 min (2,496 bands, 350 eV screening cutoff) on 32 vCPUs.", "VASP, r²SCAN+U band energies with and without spin–orbit coupling, including ground states in r²SCAN+U and r²SCAN (13 atoms, 4 k-points, spin-polarised): 10 min on 16 vCPUs (Intel Xeon).", "Together these used 48 vCPU-hours."]}}